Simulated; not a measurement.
{"formula": "CsNa2PS4", "space_group": "I-42m", "property": "orbital make-up of the electronic states", "method": {"name": "r²SCAN+rVV10, with Löwdin's projections of the states", "program": "our DFT code", "known_error": "In our tests on 61 crystals, our DFT code and VASP agreed within 0.05 eV on a centre and 1 point on a share nine times in ten, but another choice of orbitals often changes a share by 10 to 60% of itself, and typically moves a centre by 0.1 eV, or by 0.3 for an early metal's d and 0.7 for a metal's p."}, "notes": ["Our DFT code projects the states on free atoms' orbitals, made orthogonal by Löwdin's method, and our own script averages over energy, so counts and shares are approximate.", "A shell's centre is the mean energy of the middle 80% of its filled states, over all its element's atoms, and its marks are the means around their 10% and 90% points. Its count includes its share of the bonds, so a formally empty shell has one too.", "Energies are from the valence-band top, and states are counted down to −17 eV. A shell may have gaps between its marks, so its centre is a mean and needn't be a level. Weight in a distant band can pull a mark far out, and the centre too.", "The shares of the highest filled and the lowest empty state are means over any states that are degenerate with them. Those within 0.3 eV can differ, since a flatter band nearby can outweigh that state.", "The empty d shell of Cs isn't projected on, so the other atoms' shares take in part of that weight.", "These states are calculated without spin–orbit coupling, which would split Cs 5p.", "The remaining notes are on the crystal's structure and ground state.", "The gap in r²SCAN+rVV10 is typically 20 to 30% too narrow, by our tests."], "caution": "Some of these results are doubtful; see the notes after them.", "values": {"filled_shells": {"Cs 5p": {"electrons_per_atom": 6.0, "centre_eV": -7.18, "lower_mark_eV": -7.6, "upper_mark_eV": -6.5}, "P 3p": {"electrons_per_atom": 2.8, "centre_eV": null, "lower_mark_eV": null, "upper_mark_eV": -4.1}, "S 3p": {"electrons_per_atom": 4.9, "centre_eV": -1.62, "lower_mark_eV": -5.0, "upper_mark_eV": -0.2}}, "shares_within_0.3_eV_of_the_valence_band_top_percent": {"S 3p": 97, "the rest": 3}, "shares_within_0.3_eV_of_the_conduction_band_bottom_percent": {"S 3p": 47, "P 3p": 1, "the rest": 52}, "shares_of_the_highest_filled_state_percent": {"S 3p": 99, "the rest": 1}, "shares_of_the_lowest_empty_state_percent": {"S 3p": 47, "the rest": 53}}, "structure": {"cell": {"a": 7.064, "c": 8.55}, "sites": [["Cs", "2a", 0, 0, 0], ["Na", "4d", 0, 0.5, 0.25], ["P", "2b", 0, 0, 0.5], ["S", "8i", 0.1702, 0.1702, 0.3656]], "relaxed_in": "r²SCAN+rVV10", "starting_structure": "a calculated one from the Alexandria database"}, "ground_state": {"method": "r²SCAN+rVV10", "program": "our DFT code", "energy_above_hull_meV_per_atom": 25, "magnetic_order": "none"}, "notes_on_the_results": {"notes": ["Part of P 3p lies far down, among the s bands, which pull its lower mark down to −12.1 eV, and can pull its centre too, which comes out at −7.11 eV, so neither is given as a value.", "The highest energy at which Cs 5p holds most of the states is −6.67 eV, and the next band begins 2.00 eV above that.", "The rest of the states lies in shells that aren't named, such as most elements' outer s, or in no orbital, as between the atoms. At the conduction-band bottom it is so large that the named shells are a poor description. Most metals' empty p shells aren't projected on, so their neighbours' counts and shares take in part of that weight."]}, "run_times": {"this_property": ["Our DFT code, r²SCAN+rVV10 single point with density of states (8 atoms, 5×5×5 k-mesh, 11×11×11 k-mesh for the density of states): 13 s on 16 vCPUs (AMD EPYC)."]}}